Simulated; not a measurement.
{"series": "A molecule breaks one of a surface atom's bonds (the etchant: HF; the proton's relay: none; the surface: Ge(110), with one F on each top Ge atom; the site: 1; the atom's end groups at first: F; the kind of bond: one to the solid; the earlier steps' gas: F₂)", "what_changes": "the number of earlier steps on that atom, and where an atom has unlike bonds the one that breaks", "about": "These values are gathered from the members' own records, and the series may have further members that aren't given here. A pair of members is compared in the methods that have both. The methods disagree on it if two put it in opposite orders, each by more than any stated margin, and it's otherwise too close to tell if one is within that margin. Signs are counted likewise. A percentage is null where the mean size is within the margin. Agreement between methods doesn't show that they're right.", "quantities": [{"quantity": "the barrier from the lowest earlier minimum on the surface to the saddle, in eV", "methods_and_checks": [{"for": ["0, (*Ge)(*GeF)₂GeF, bond to *Ge (a back bond)", "1, (*Ge)(*GeF)GeF₂, bond to *GeF (a chain bond)"], "about": "Plane-wave PAW DFT on slabs in VASP 6.6.1, with no zero-point terms. A learned potential proposed the structures, r²SCAN+rVV10 converged them, and any other method is a single point on those. Where 17 saddles from the same search were set against experiments, mostly for small molecules on silicon and metals, r²SCAN+rVV10's energy from the gas was off by 0.38 eV on average (70% of their mean size), and too low in 16. Against seven measured activation energies of eliminations from silanes, halodisilanes and germanes in the gas, r²SCAN+rVV10 with zero-point terms was off by 0.18 eV on average (8%), and missed our mark on the changes between like reactions (0.28 eV off, or about 100% of their mean size). On those molecules ωB97M-V (7%) and CCSD(T) (5%) met our marks. The highest step of one atom's removal didn't predict the measured activation energies of eight whole etches of Si and SiO₂, and missed our mark. Three of those, all by halogens or their atoms, had a stage for which no path to a stable product was found, and the other five were off by 0.8 eV on average (about 80%). These checks, and any counts of repeated searches, are from calculations in our DFT code, another code. The quickest 26 of 28 steps that were searched afresh in both codes had the same sort of outcome, though in one a search found only a part of the path. Their r²SCAN+rVV10 barriers and other energies differed by a mean 0.018 eV (under 2%), and by at most 0.05 eV but for two reaction energies (0.13 and 0.28 eV), whose searches probably found different products. The other 2 weren't compared. RPBE has no dispersion term, so can put a state that dispersion binds, as it does a large adsorbed molecule, far too high. The methods' agreement is therefore also counted without it. A value “on a cluster” is a hybrid's on the slab, corrected to the named method on a cluster that is cut from it, and so isn't independent of that hybrid's."}, {"for": ["1, (*Ge)(*GeF)GeF₂, bond to *Ge (a back bond)", "2, (*Ge)GeF₃, bond to *Ge (a back bond)"], "about": "Plane-wave PAW DFT on slabs in VASP 6.6.1, with no zero-point terms. A learned potential proposed the structures, r²SCAN+rVV10 converged them, and any other method is a single point on those. Where 17 saddles from the same search were set against experiments, mostly for small molecules on silicon and metals, r²SCAN+rVV10's energy from the gas was off by 0.38 eV on average (70% of their mean size), and too low in 16. Against seven measured activation energies of eliminations from silanes, halodisilanes and germanes in the gas, r²SCAN+rVV10 with zero-point terms was off by 0.18 eV on average (8%), and missed our mark on the changes between like reactions (0.28 eV off, or about 100% of their mean size). On those molecules ωB97M-V (7%) and CCSD(T) (5%) met our marks. The highest step of one atom's removal didn't predict the measured activation energies of eight whole etches of Si and SiO₂, and missed our mark. Three of those, all by halogens or their atoms, had a stage for which no path to a stable product was found, and the other five were off by 0.8 eV on average (about 80%). These checks, and any counts of repeated searches, are from calculations in our DFT code, another code. The quickest 26 of 28 steps that were searched afresh in both codes had the same sort of outcome, though in one a search found only a part of the path. Their r²SCAN+rVV10 barriers and other energies differed by a mean 0.018 eV (under 2%), and by at most 0.05 eV but for two reaction energies (0.13 and 0.28 eV), whose searches probably found different products. The other 2 weren't compared. RPBE has no dispersion term, so can put a state that dispersion binds, as it does a large adsorbed molecule, far too high. The methods' agreement is therefore also counted without it."}], "members": [{"member": "0, (*Ge)(*GeF)₂GeF, bond to *Ge (a back bond)", "r²SCAN+rVV10": 1.29, "HSE06-D3(BJ)": 1.48, "rev-vdW-DF2": 0.99, "RPBE": 1.13, "ωB97M-V on a cluster": 1.58}, {"member": "1, (*Ge)(*GeF)GeF₂, bond to *Ge (a back bond)", "note": "Earlier steps pressed their atoms into a tight place, and the value includes the relief of any strain there. A proton is held on the way by the surface's own F, so the surface helps this path as a base or a relay would. The bond parts first, with no located saddle, as the F binds and a neighbour's F takes the proton. At the highest saddle the bound HF is whole again, and turns to give its proton to the Ge that has lost the bond. ", "r²SCAN+rVV10": 0.93, "HSE06-D3(BJ)": 0.87, "rev-vdW-DF2": 0.59, "RPBE": 0.32}, {"member": "1, (*Ge)(*GeF)GeF₂, bond to *GeF (a chain bond)", "note": "Earlier steps pressed their atoms into a tight place, and the value includes the relief of any strain there.", "r²SCAN+rVV10": 1.42, "HSE06-D3(BJ)": 1.59, "rev-vdW-DF2": 1.13, "RPBE": 1.46, "ωB97M-V on a cluster": 1.62}, {"member": "2, (*Ge)GeF₃, bond to *Ge (a back bond)", "note": "Its own record lists a doubt. Earlier steps left its group in a pit, and the value includes the relief of any strain there. A proton is held on the way by the surface's own F, so the surface helps this path as a base or a relay would. The acid gives its proton to the F on a neighbouring Ge as the bond parts, and the HF so formed delivers it at the highest saddle, once the GeF₄ is whole. DFT also converged a lower saddle on the way (+0.58 eV in r²SCAN+rVV10), which leads to another reaction: the GeF₄ forms with a neighbour's F instead, and the acid stays whole. ", "r²SCAN+rVV10": 1.16, "HSE06-D3(BJ)": 1.06, "rev-vdW-DF2": 0.73, "RPBE": 0.76}], "agreement": {"margin": 0.03, "all methods but RPBE and ωB97M-V on a cluster": {"on_each_member's_sign": {"agree": 4, "disagree": 0}, "on_each_pair's_order": {"agree": 6, "disagree": 0}}, "all methods": {"on_each_member's_sign": {"agree": 4, "disagree": 0}, "on_each_pair's_order": {"agree": 6, "disagree": 0}}, "HSE06-D3(BJ) against r²SCAN+rVV10": {"on_each_member's_sign": {"agree": 4, "disagree": 0}, "on_each_pair's_order": {"agree": 6, "disagree": 0}, "mean_difference": 0.05, "mean_absolute_difference_as_percent_of_the_mean_size": 10.8, "mean_absolute_difference_in_changes_between_members_as_percent_of_their_mean_size": 68.7}, "rev-vdW-DF2 against r²SCAN+rVV10": {"on_each_member's_sign": {"agree": 4, "disagree": 0}, "on_each_pair's_order": {"agree": 6, "disagree": 0}, "mean_difference": -0.34, "mean_absolute_difference_as_percent_of_the_mean_size": 28.3, "mean_absolute_difference_in_changes_between_members_as_percent_of_their_mean_size": 28.7}, "RPBE against r²SCAN+rVV10": {"on_each_member's_sign": {"agree": 4, "disagree": 0}, "on_each_pair's_order": {"agree": 6, "disagree": 0}, "mean_difference": -0.283, "mean_absolute_difference_as_percent_of_the_mean_size": 25.2, "mean_absolute_difference_in_changes_between_members_as_percent_of_their_mean_size": 136.9}, "ωB97M-V on a cluster against r²SCAN+rVV10": {"on_each_member's_sign": {"agree": 2, "disagree": 0}, "on_each_pair's_order": {"agree": 1, "disagree": 0}, "mean_difference": 0.245, "mean_absolute_difference_as_percent_of_the_mean_size": 18.1, "mean_absolute_difference_in_changes_between_members_as_percent_of_their_mean_size": 69.2}}}, {"quantity": "the largest rise on the whole way from the reactants to the products, any desorption included, in eV", "methods_and_checks": [{"for": ["0, (*Ge)(*GeF)₂GeF, bond to *Ge (a back bond)", "1, (*Ge)(*GeF)GeF₂, bond to *GeF (a chain bond)"], "about": "Plane-wave PAW DFT on slabs in VASP 6.6.1, with no zero-point terms. A learned potential proposed the structures, r²SCAN+rVV10 converged them, and any other method is a single point on those. Where 17 saddles from the same search were set against experiments, mostly for small molecules on silicon and metals, r²SCAN+rVV10's energy from the gas was off by 0.38 eV on average (70% of their mean size), and too low in 16. Against seven measured activation energies of eliminations from silanes, halodisilanes and germanes in the gas, r²SCAN+rVV10 with zero-point terms was off by 0.18 eV on average (8%), and missed our mark on the changes between like reactions (0.28 eV off, or about 100% of their mean size). On those molecules ωB97M-V (7%) and CCSD(T) (5%) met our marks. The highest step of one atom's removal didn't predict the measured activation energies of eight whole etches of Si and SiO₂, and missed our mark. Three of those, all by halogens or their atoms, had a stage for which no path to a stable product was found, and the other five were off by 0.8 eV on average (about 80%). These checks, and any counts of repeated searches, are from calculations in our DFT code, another code. The quickest 26 of 28 steps that were searched afresh in both codes had the same sort of outcome, though in one a search found only a part of the path. Their r²SCAN+rVV10 barriers and other energies differed by a mean 0.018 eV (under 2%), and by at most 0.05 eV but for two reaction energies (0.13 and 0.28 eV), whose searches probably found different products. The other 2 weren't compared. RPBE has no dispersion term, so can put a state that dispersion binds, as it does a large adsorbed molecule, far too high. The methods' agreement is therefore also counted without it. A value “on a cluster” is a hybrid's on the slab, corrected to the named method on a cluster that is cut from it, and so isn't independent of that hybrid's."}, {"for": ["1, (*Ge)(*GeF)GeF₂, bond to *Ge (a back bond)", "2, (*Ge)GeF₃, bond to *Ge (a back bond)"], "about": "Plane-wave PAW DFT on slabs in VASP 6.6.1, with no zero-point terms. A learned potential proposed the structures, r²SCAN+rVV10 converged them, and any other method is a single point on those. Where 17 saddles from the same search were set against experiments, mostly for small molecules on silicon and metals, r²SCAN+rVV10's energy from the gas was off by 0.38 eV on average (70% of their mean size), and too low in 16. Against seven measured activation energies of eliminations from silanes, halodisilanes and germanes in the gas, r²SCAN+rVV10 with zero-point terms was off by 0.18 eV on average (8%), and missed our mark on the changes between like reactions (0.28 eV off, or about 100% of their mean size). On those molecules ωB97M-V (7%) and CCSD(T) (5%) met our marks. The highest step of one atom's removal didn't predict the measured activation energies of eight whole etches of Si and SiO₂, and missed our mark. Three of those, all by halogens or their atoms, had a stage for which no path to a stable product was found, and the other five were off by 0.8 eV on average (about 80%). These checks, and any counts of repeated searches, are from calculations in our DFT code, another code. The quickest 26 of 28 steps that were searched afresh in both codes had the same sort of outcome, though in one a search found only a part of the path. Their r²SCAN+rVV10 barriers and other energies differed by a mean 0.018 eV (under 2%), and by at most 0.05 eV but for two reaction energies (0.13 and 0.28 eV), whose searches probably found different products. The other 2 weren't compared. RPBE has no dispersion term, so can put a state that dispersion binds, as it does a large adsorbed molecule, far too high. The methods' agreement is therefore also counted without it."}], "members": [{"member": "0, (*Ge)(*GeF)₂GeF, bond to *Ge (a back bond)", "r²SCAN+rVV10": 1.29, "HSE06-D3(BJ)": 1.48, "rev-vdW-DF2": 0.99, "RPBE": 1.16, "ωB97M-V on a cluster": 1.58}, {"member": "1, (*Ge)(*GeF)GeF₂, bond to *Ge (a back bond)", "note": "Earlier steps pressed their atoms into a tight place, and the value includes the relief of any strain there. A proton is held on the way by the surface's own F, so the surface helps this path as a base or a relay would. The bond parts first, with no located saddle, as the F binds and a neighbour's F takes the proton. At the highest saddle the bound HF is whole again, and turns to give its proton to the Ge that has lost the bond. ", "r²SCAN+rVV10": 0.93, "HSE06-D3(BJ)": 0.87, "rev-vdW-DF2": 0.59, "RPBE": 0.32}, {"member": "1, (*Ge)(*GeF)GeF₂, bond to *GeF (a chain bond)", "note": "Earlier steps pressed their atoms into a tight place, and the value includes the relief of any strain there.", "r²SCAN+rVV10": 1.42, "HSE06-D3(BJ)": 1.59, "rev-vdW-DF2": 1.13, "RPBE": 1.46, "ωB97M-V on a cluster": 1.62}, {"member": "2, (*Ge)GeF₃, bond to *Ge (a back bond)", "note": "Its own record lists a doubt. Earlier steps left its group in a pit, and the value includes the relief of any strain there. A proton is held on the way by the surface's own F, so the surface helps this path as a base or a relay would. The acid gives its proton to the F on a neighbouring Ge as the bond parts, and the HF so formed delivers it at the highest saddle, once the GeF₄ is whole. DFT also converged a lower saddle on the way (+0.58 eV in r²SCAN+rVV10), which leads to another reaction: the GeF₄ forms with a neighbour's F instead, and the acid stays whole. ", "r²SCAN+rVV10": 1.16, "HSE06-D3(BJ)": 1.06, "rev-vdW-DF2": 0.73, "RPBE": 0.78}], "agreement": {"margin": 0.03, "all methods but RPBE and ωB97M-V on a cluster": {"on_each_member's_sign": {"agree": 4, "disagree": 0}, "on_each_pair's_order": {"agree": 6, "disagree": 0}}, "all methods": {"on_each_member's_sign": {"agree": 4, "disagree": 0}, "on_each_pair's_order": {"agree": 6, "disagree": 0}}, "HSE06-D3(BJ) against r²SCAN+rVV10": {"on_each_member's_sign": {"agree": 4, "disagree": 0}, "on_each_pair's_order": {"agree": 6, "disagree": 0}, "mean_difference": 0.05, "mean_absolute_difference_as_percent_of_the_mean_size": 10.8, "mean_absolute_difference_in_changes_between_members_as_percent_of_their_mean_size": 68.7}, "rev-vdW-DF2 against r²SCAN+rVV10": {"on_each_member's_sign": {"agree": 4, "disagree": 0}, "on_each_pair's_order": {"agree": 6, "disagree": 0}, "mean_difference": -0.34, "mean_absolute_difference_as_percent_of_the_mean_size": 28.3, "mean_absolute_difference_in_changes_between_members_as_percent_of_their_mean_size": 28.7}, "RPBE against r²SCAN+rVV10": {"on_each_member's_sign": {"agree": 4, "disagree": 0}, "on_each_pair's_order": {"agree": 6, "disagree": 0}, "mean_difference": -0.27, "mean_absolute_difference_as_percent_of_the_mean_size": 24.2, "mean_absolute_difference_in_changes_between_members_as_percent_of_their_mean_size": 137.5}, "ωB97M-V on a cluster against r²SCAN+rVV10": {"on_each_member's_sign": {"agree": 2, "disagree": 0}, "on_each_pair's_order": {"agree": 1, "disagree": 0}, "mean_difference": 0.245, "mean_absolute_difference_as_percent_of_the_mean_size": 18.1, "mean_absolute_difference_in_changes_between_members_as_percent_of_their_mean_size": 69.2}}}, {"quantity": "the saddle's energy from the gas, in eV", "methods_and_checks": [{"for": ["0, (*Ge)(*GeF)₂GeF, bond to *Ge (a back bond)", "1, (*Ge)(*GeF)GeF₂, bond to *GeF (a chain bond)"], "about": "Plane-wave PAW DFT on slabs in VASP 6.6.1, with no zero-point terms. A learned potential proposed the structures, r²SCAN+rVV10 converged them, and any other method is a single point on those. Where 17 saddles from the same search were set against experiments, mostly for small molecules on silicon and metals, r²SCAN+rVV10's energy from the gas was off by 0.38 eV on average (70% of their mean size), and too low in 16. Against seven measured activation energies of eliminations from silanes, halodisilanes and germanes in the gas, r²SCAN+rVV10 with zero-point terms was off by 0.18 eV on average (8%), and missed our mark on the changes between like reactions (0.28 eV off, or about 100% of their mean size). On those molecules ωB97M-V (7%) and CCSD(T) (5%) met our marks. The highest step of one atom's removal didn't predict the measured activation energies of eight whole etches of Si and SiO₂, and missed our mark. Three of those, all by halogens or their atoms, had a stage for which no path to a stable product was found, and the other five were off by 0.8 eV on average (about 80%). These checks, and any counts of repeated searches, are from calculations in our DFT code, another code. The quickest 26 of 28 steps that were searched afresh in both codes had the same sort of outcome, though in one a search found only a part of the path. Their r²SCAN+rVV10 barriers and other energies differed by a mean 0.018 eV (under 2%), and by at most 0.05 eV but for two reaction energies (0.13 and 0.28 eV), whose searches probably found different products. The other 2 weren't compared. RPBE has no dispersion term, so can put a state that dispersion binds, as it does a large adsorbed molecule, far too high. The methods' agreement is therefore also counted without it. A value “on a cluster” is a hybrid's on the slab, corrected to the named method on a cluster that is cut from it, and so isn't independent of that hybrid's."}, {"for": ["1, (*Ge)(*GeF)GeF₂, bond to *Ge (a back bond)", "2, (*Ge)GeF₃, bond to *Ge (a back bond)"], "about": "Plane-wave PAW DFT on slabs in VASP 6.6.1, with no zero-point terms. A learned potential proposed the structures, r²SCAN+rVV10 converged them, and any other method is a single point on those. Where 17 saddles from the same search were set against experiments, mostly for small molecules on silicon and metals, r²SCAN+rVV10's energy from the gas was off by 0.38 eV on average (70% of their mean size), and too low in 16. Against seven measured activation energies of eliminations from silanes, halodisilanes and germanes in the gas, r²SCAN+rVV10 with zero-point terms was off by 0.18 eV on average (8%), and missed our mark on the changes between like reactions (0.28 eV off, or about 100% of their mean size). On those molecules ωB97M-V (7%) and CCSD(T) (5%) met our marks. The highest step of one atom's removal didn't predict the measured activation energies of eight whole etches of Si and SiO₂, and missed our mark. Three of those, all by halogens or their atoms, had a stage for which no path to a stable product was found, and the other five were off by 0.8 eV on average (about 80%). These checks, and any counts of repeated searches, are from calculations in our DFT code, another code. The quickest 26 of 28 steps that were searched afresh in both codes had the same sort of outcome, though in one a search found only a part of the path. Their r²SCAN+rVV10 barriers and other energies differed by a mean 0.018 eV (under 2%), and by at most 0.05 eV but for two reaction energies (0.13 and 0.28 eV), whose searches probably found different products. The other 2 weren't compared. RPBE has no dispersion term, so can put a state that dispersion binds, as it does a large adsorbed molecule, far too high. The methods' agreement is therefore also counted without it."}], "members": [{"member": "0, (*Ge)(*GeF)₂GeF, bond to *Ge (a back bond)", "r²SCAN+rVV10": 0.87, "HSE06-D3(BJ)": 1.2, "rev-vdW-DF2": 0.69, "RPBE": 1.16, "ωB97M-V on a cluster": 1.26}, {"member": "1, (*Ge)(*GeF)GeF₂, bond to *Ge (a back bond)", "note": "Earlier steps pressed their atoms into a tight place, and the value includes the relief of any strain there. A proton is held on the way by the surface's own F, so the surface helps this path as a base or a relay would. The bond parts first, with no located saddle, as the F binds and a neighbour's F takes the proton. At the highest saddle the bound HF is whole again, and turns to give its proton to the Ge that has lost the bond. ", "r²SCAN+rVV10": 0.46, "HSE06-D3(BJ)": 0.54, "rev-vdW-DF2": 0.21, "RPBE": 0.24}, {"member": "1, (*Ge)(*GeF)GeF₂, bond to *GeF (a chain bond)", "note": "Earlier steps pressed their atoms into a tight place, and the value includes the relief of any strain there.", "r²SCAN+rVV10": 0.95, "HSE06-D3(BJ)": 1.25, "rev-vdW-DF2": 0.75, "RPBE": 1.39, "ωB97M-V on a cluster": 1.22}, {"member": "2, (*Ge)GeF₃, bond to *Ge (a back bond)", "note": "Its own record lists a doubt. Earlier steps left its group in a pit, and the value includes the relief of any strain there. A proton is held on the way by the surface's own F, so the surface helps this path as a base or a relay would. The acid gives its proton to the F on a neighbouring Ge as the bond parts, and the HF so formed delivers it at the highest saddle, once the GeF₄ is whole. DFT also converged a lower saddle on the way (+0.58 eV in r²SCAN+rVV10), which leads to another reaction: the GeF₄ forms with a neighbour's F instead, and the acid stays whole. ", "r²SCAN+rVV10": 0.89, "HSE06-D3(BJ)": 0.88, "rev-vdW-DF2": 0.53, "RPBE": 0.78}], "agreement": {"margin": 0.03, "all methods but RPBE and ωB97M-V on a cluster": {"on_each_member's_sign": {"agree": 4, "disagree": 0}, "on_each_pair's_order": {"agree": 5, "disagree": 0, "too_close_to_tell": 1}}, "all methods": {"on_each_member's_sign": {"agree": 4, "disagree": 0}, "on_each_pair's_order": {"agree": 4, "disagree": 1, "too_close_to_tell": 1}}, "HSE06-D3(BJ) against r²SCAN+rVV10": {"on_each_member's_sign": {"agree": 4, "disagree": 0}, "on_each_pair's_order": {"agree": 5, "disagree": 0, "too_close_to_tell": 1}, "mean_difference": 0.175, "mean_absolute_difference_as_percent_of_the_mean_size": 22.7, "mean_absolute_difference_in_changes_between_members_as_percent_of_their_mean_size": 83.2}, "rev-vdW-DF2 against r²SCAN+rVV10": {"on_each_member's_sign": {"agree": 4, "disagree": 0}, "on_each_pair's_order": {"agree": 5, "disagree": 0, "too_close_to_tell": 1}, "mean_difference": -0.247, "mean_absolute_difference_as_percent_of_the_mean_size": 31.2, "mean_absolute_difference_in_changes_between_members_as_percent_of_their_mean_size": 39.6}, "RPBE against r²SCAN+rVV10": {"on_each_member's_sign": {"agree": 4, "disagree": 0}, "on_each_pair's_order": {"agree": 5, "disagree": 0, "too_close_to_tell": 1}, "mean_difference": 0.1, "mean_absolute_difference_as_percent_of_the_mean_size": 33.4, "mean_absolute_difference_in_changes_between_members_as_percent_of_their_mean_size": 159.7}, "ωB97M-V on a cluster against r²SCAN+rVV10": {"on_each_member's_sign": {"agree": 2, "disagree": 0}, "on_each_pair's_order": {"agree": 0, "disagree": 1}, "mean_difference": 0.33, "mean_absolute_difference_as_percent_of_the_mean_size": 36.3, "mean_absolute_difference_in_changes_between_members_as_percent_of_their_mean_size": 150.0}}}, {"quantity": "the adsorption energy, in eV", "methods_and_checks": [{"for": ["0, (*Ge)(*GeF)₂GeF, bond to *Ge (a back bond)", "1, (*Ge)(*GeF)GeF₂, bond to *GeF (a chain bond)"], "about": "Plane-wave PAW DFT on slabs in VASP 6.6.1, with no zero-point terms. A learned potential proposed the structures, r²SCAN+rVV10 converged them, and any other method is a single point on those. Where 17 saddles from the same search were set against experiments, mostly for small molecules on silicon and metals, r²SCAN+rVV10's energy from the gas was off by 0.38 eV on average (70% of their mean size), and too low in 16. Against seven measured activation energies of eliminations from silanes, halodisilanes and germanes in the gas, r²SCAN+rVV10 with zero-point terms was off by 0.18 eV on average (8%), and missed our mark on the changes between like reactions (0.28 eV off, or about 100% of their mean size). On those molecules ωB97M-V (7%) and CCSD(T) (5%) met our marks. The highest step of one atom's removal didn't predict the measured activation energies of eight whole etches of Si and SiO₂, and missed our mark. Three of those, all by halogens or their atoms, had a stage for which no path to a stable product was found, and the other five were off by 0.8 eV on average (about 80%). These checks, and any counts of repeated searches, are from calculations in our DFT code, another code. The quickest 26 of 28 steps that were searched afresh in both codes had the same sort of outcome, though in one a search found only a part of the path. Their r²SCAN+rVV10 barriers and other energies differed by a mean 0.018 eV (under 2%), and by at most 0.05 eV but for two reaction energies (0.13 and 0.28 eV), whose searches probably found different products. The other 2 weren't compared. RPBE has no dispersion term, so can put a state that dispersion binds, as it does a large adsorbed molecule, far too high. The methods' agreement is therefore also counted without it. A value “on a cluster” is a hybrid's on the slab, corrected to the named method on a cluster that is cut from it, and so isn't independent of that hybrid's."}, {"for": ["1, (*Ge)(*GeF)GeF₂, bond to *Ge (a back bond)", "2, (*Ge)GeF₃, bond to *Ge (a back bond)"], "about": "Plane-wave PAW DFT on slabs in VASP 6.6.1, with no zero-point terms. A learned potential proposed the structures, r²SCAN+rVV10 converged them, and any other method is a single point on those. Where 17 saddles from the same search were set against experiments, mostly for small molecules on silicon and metals, r²SCAN+rVV10's energy from the gas was off by 0.38 eV on average (70% of their mean size), and too low in 16. Against seven measured activation energies of eliminations from silanes, halodisilanes and germanes in the gas, r²SCAN+rVV10 with zero-point terms was off by 0.18 eV on average (8%), and missed our mark on the changes between like reactions (0.28 eV off, or about 100% of their mean size). On those molecules ωB97M-V (7%) and CCSD(T) (5%) met our marks. The highest step of one atom's removal didn't predict the measured activation energies of eight whole etches of Si and SiO₂, and missed our mark. Three of those, all by halogens or their atoms, had a stage for which no path to a stable product was found, and the other five were off by 0.8 eV on average (about 80%). These checks, and any counts of repeated searches, are from calculations in our DFT code, another code. The quickest 26 of 28 steps that were searched afresh in both codes had the same sort of outcome, though in one a search found only a part of the path. Their r²SCAN+rVV10 barriers and other energies differed by a mean 0.018 eV (under 2%), and by at most 0.05 eV but for two reaction energies (0.13 and 0.28 eV), whose searches probably found different products. The other 2 weren't compared. RPBE has no dispersion term, so can put a state that dispersion binds, as it does a large adsorbed molecule, far too high. The methods' agreement is therefore also counted without it."}], "members": [{"member": "0, (*Ge)(*GeF)₂GeF, bond to *Ge (a back bond)", "r²SCAN+rVV10": -0.42, "HSE06-D3(BJ)": -0.28, "rev-vdW-DF2": -0.3, "RPBE": 0.03, "ωB97M-V on a cluster": -0.33}, {"member": "1, (*Ge)(*GeF)GeF₂, bond to *Ge (a back bond)", "note": "Earlier steps pressed their atoms into a tight place, and the value includes the relief of any strain there.", "r²SCAN+rVV10": -0.47, "HSE06-D3(BJ)": -0.33, "rev-vdW-DF2": -0.38, "RPBE": -0.07}, {"member": "1, (*Ge)(*GeF)GeF₂, bond to *GeF (a chain bond)", "note": "Earlier steps pressed their atoms into a tight place, and the value includes the relief of any strain there.", "r²SCAN+rVV10": -0.47, "HSE06-D3(BJ)": -0.34, "rev-vdW-DF2": -0.38, "RPBE": -0.07, "ωB97M-V on a cluster": -0.4}, {"member": "2, (*Ge)GeF₃, bond to *Ge (a back bond)", "note": "Its own record lists a doubt. Earlier steps left its group in a pit, and the value includes the relief of any strain there.", "r²SCAN+rVV10": -0.26, "HSE06-D3(BJ)": -0.18, "rev-vdW-DF2": -0.2, "RPBE": 0.02}], "agreement": {"margin": 0.03, "all methods but RPBE and ωB97M-V on a cluster": {"on_each_member's_sign": {"agree": 4, "disagree": 0}, "on_each_pair's_order": {"agree": 5, "disagree": 0, "too_close_to_tell": 1}}, "all methods": {"on_each_member's_sign": {"agree": 2, "disagree": 0, "too_close_to_tell": 2}, "on_each_pair's_order": {"agree": 4, "disagree": 0, "too_close_to_tell": 2}}, "HSE06-D3(BJ) against r²SCAN+rVV10": {"on_each_member's_sign": {"agree": 4, "disagree": 0}, "on_each_pair's_order": {"agree": 5, "disagree": 0, "too_close_to_tell": 1}, "mean_difference": 0.122, "mean_absolute_difference_as_percent_of_the_mean_size": 30.2, "mean_absolute_difference_in_changes_between_members_as_percent_of_their_mean_size": 27.9}, "rev-vdW-DF2 against r²SCAN+rVV10": {"on_each_member's_sign": {"agree": 4, "disagree": 0}, "on_each_pair's_order": {"agree": 5, "disagree": 0, "too_close_to_tell": 1}, "mean_difference": 0.09, "mean_absolute_difference_as_percent_of_the_mean_size": 22.2, "mean_absolute_difference_in_changes_between_members_as_percent_of_their_mean_size": 26.5}, "RPBE against r²SCAN+rVV10": {"on_each_member's_sign": {"agree": 2, "disagree": 0, "too_close_to_tell": 2}, "on_each_pair's_order": {"agree": 4, "disagree": 0, "too_close_to_tell": 2}, "mean_difference": 0.382, "mean_absolute_difference_as_percent_of_the_mean_size": 94.4, "mean_absolute_difference_in_changes_between_members_as_percent_of_their_mean_size": 75.0}, "ωB97M-V on a cluster against r²SCAN+rVV10": {"on_each_member's_sign": {"agree": 2, "disagree": 0}, "on_each_pair's_order": {"agree": 1, "disagree": 0}, "mean_difference": 0.08, "mean_absolute_difference_as_percent_of_the_mean_size": 18.0, "mean_absolute_difference_in_changes_between_members_as_percent_of_their_mean_size": 40.0}}}, {"quantity": "the reaction energy, in eV", "methods_and_checks": [{"for": ["0, (*Ge)(*GeF)₂GeF, bond to *Ge (a back bond)", "1, (*Ge)(*GeF)GeF₂, bond to *GeF (a chain bond)"], "about": "Plane-wave PAW DFT on slabs in VASP 6.6.1, with no zero-point terms. A learned potential proposed the structures, r²SCAN+rVV10 converged them, and any other method is a single point on those. Where 17 saddles from the same search were set against experiments, mostly for small molecules on silicon and metals, r²SCAN+rVV10's energy from the gas was off by 0.38 eV on average (70% of their mean size), and too low in 16. Against seven measured activation energies of eliminations from silanes, halodisilanes and germanes in the gas, r²SCAN+rVV10 with zero-point terms was off by 0.18 eV on average (8%), and missed our mark on the changes between like reactions (0.28 eV off, or about 100% of their mean size). On those molecules ωB97M-V (7%) and CCSD(T) (5%) met our marks. The highest step of one atom's removal didn't predict the measured activation energies of eight whole etches of Si and SiO₂, and missed our mark. Three of those, all by halogens or their atoms, had a stage for which no path to a stable product was found, and the other five were off by 0.8 eV on average (about 80%). These checks, and any counts of repeated searches, are from calculations in our DFT code, another code. The quickest 26 of 28 steps that were searched afresh in both codes had the same sort of outcome, though in one a search found only a part of the path. Their r²SCAN+rVV10 barriers and other energies differed by a mean 0.018 eV (under 2%), and by at most 0.05 eV but for two reaction energies (0.13 and 0.28 eV), whose searches probably found different products. The other 2 weren't compared. RPBE has no dispersion term, so can put a state that dispersion binds, as it does a large adsorbed molecule, far too high. The methods' agreement is therefore also counted without it. A value “on a cluster” is a hybrid's on the slab, corrected to the named method on a cluster that is cut from it, and so isn't independent of that hybrid's."}, {"for": ["1, (*Ge)(*GeF)GeF₂, bond to *Ge (a back bond)", "2, (*Ge)GeF₃, bond to *Ge (a back bond)"], "about": "Plane-wave PAW DFT on slabs in VASP 6.6.1, with no zero-point terms. A learned potential proposed the structures, r²SCAN+rVV10 converged them, and any other method is a single point on those. Where 17 saddles from the same search were set against experiments, mostly for small molecules on silicon and metals, r²SCAN+rVV10's energy from the gas was off by 0.38 eV on average (70% of their mean size), and too low in 16. Against seven measured activation energies of eliminations from silanes, halodisilanes and germanes in the gas, r²SCAN+rVV10 with zero-point terms was off by 0.18 eV on average (8%), and missed our mark on the changes between like reactions (0.28 eV off, or about 100% of their mean size). On those molecules ωB97M-V (7%) and CCSD(T) (5%) met our marks. The highest step of one atom's removal didn't predict the measured activation energies of eight whole etches of Si and SiO₂, and missed our mark. Three of those, all by halogens or their atoms, had a stage for which no path to a stable product was found, and the other five were off by 0.8 eV on average (about 80%). These checks, and any counts of repeated searches, are from calculations in our DFT code, another code. The quickest 26 of 28 steps that were searched afresh in both codes had the same sort of outcome, though in one a search found only a part of the path. Their r²SCAN+rVV10 barriers and other energies differed by a mean 0.018 eV (under 2%), and by at most 0.05 eV but for two reaction energies (0.13 and 0.28 eV), whose searches probably found different products. The other 2 weren't compared. RPBE has no dispersion term, so can put a state that dispersion binds, as it does a large adsorbed molecule, far too high. The methods' agreement is therefore also counted without it."}], "members": [{"member": "0, (*Ge)(*GeF)₂GeF, bond to *Ge (a back bond)", "r²SCAN+rVV10": -0.09, "HSE06-D3(BJ)": 0.25, "rev-vdW-DF2": -0.03, "RPBE": 0.24, "ωB97M-V on a cluster": 0.1}, {"member": "1, (*Ge)(*GeF)GeF₂, bond to *Ge (a back bond)", "note": "Earlier steps pressed their atoms into a tight place, and the value includes the relief of any strain there.", "r²SCAN+rVV10": -0.59, "HSE06-D3(BJ)": -0.52, "rev-vdW-DF2": -0.54, "RPBE": -0.67}, {"member": "1, (*Ge)(*GeF)GeF₂, bond to *GeF (a chain bond)", "note": "Earlier steps pressed their atoms into a tight place, and the value includes the relief of any strain there.", "r²SCAN+rVV10": -0.51, "HSE06-D3(BJ)": -0.23, "rev-vdW-DF2": -0.27, "RPBE": 0.41, "ωB97M-V on a cluster": -0.48}, {"member": "2, (*Ge)GeF₃, bond to *Ge (a back bond)", "note": "Its own record lists a doubt. Earlier steps left its group in a pit, and the value includes the relief of any strain there.", "r²SCAN+rVV10": -0.04, "HSE06-D3(BJ)": -0.26, "rev-vdW-DF2": -0.26, "RPBE": -1.47}], "agreement": {"margin": 0.03, "all methods but RPBE and ωB97M-V on a cluster": {"on_each_member's_sign": {"agree": 3, "disagree": 1}, "on_each_pair's_order": {"agree": 4, "disagree": 1, "too_close_to_tell": 1}}, "all methods": {"on_each_member's_sign": {"agree": 2, "disagree": 2}, "on_each_pair's_order": {"agree": 2, "disagree": 4}}, "HSE06-D3(BJ) against r²SCAN+rVV10": {"on_each_member's_sign": {"agree": 3, "disagree": 1}, "on_each_pair's_order": {"agree": 4, "disagree": 1, "too_close_to_tell": 1}, "mean_difference": 0.117, "mean_absolute_difference_as_percent_of_the_mean_size": 74.0, "mean_absolute_difference_in_changes_between_members_as_percent_of_their_mean_size": 91.3}, "rev-vdW-DF2 against r²SCAN+rVV10": {"on_each_member's_sign": {"agree": 3, "disagree": 0, "too_close_to_tell": 1}, "on_each_pair's_order": {"agree": 4, "disagree": 1, "too_close_to_tell": 1}, "mean_difference": 0.0325, "mean_absolute_difference_as_percent_of_the_mean_size": 46.3, "mean_absolute_difference_in_changes_between_members_as_percent_of_their_mean_size": 67.1}, "RPBE against r²SCAN+rVV10": {"on_each_member's_sign": {"agree": 2, "disagree": 2}, "on_each_pair's_order": {"agree": 2, "disagree": 4}, "mean_difference": -0.065, "mean_absolute_difference_as_percent_of_the_mean_size": 224.4, "mean_absolute_difference_in_changes_between_members_as_percent_of_their_mean_size": 360.4}, "ωB97M-V on a cluster against r²SCAN+rVV10": {"on_each_member's_sign": {"agree": 1, "disagree": 1}, "on_each_pair's_order": {"agree": 1, "disagree": 0}, "mean_difference": 0.11, "mean_absolute_difference_as_percent_of_the_mean_size": 36.7, "mean_absolute_difference_in_changes_between_members_as_percent_of_their_mean_size": 38.1}}}]}